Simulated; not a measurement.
{"series": "Knocking Hf, kicked with one shared ligand, off bare monoclinic HfO₂(-111), along the normal, after a modification (O replaced by 2 Cl)", "what_changes": "the coverage, and with it the site", "about": "These values are gathered from the members' own records, and the series may have further members that aren't given here. A pair of members is compared in the methods that have both. The methods disagree on it if two put it in opposite orders, each by more than any stated margin, and it's otherwise too close to tell if one is within that margin. Signs are counted likewise. A percentage is null where the mean size is within the margin. Agreement between methods doesn't show that they're right.", "quantities": [{"quantity": "the least kick that takes it off, in eV", "methods_and_checks": ["Molecular dynamics in r²SCAN in VASP, on few k-points, with each threshold found to within 3%. Where surfaces are compared, each has one site, chosen for its few bonds to the host, and beside a foreign atom if any is. It needn't be the easiest site. A group's atoms all get the same velocity, and the threshold for a recoil of just one of them could be quite different. A sample was searched again in other functionals. Three thresholds in r²SCAN were checked against electron-beam damage. A threshold's largest part is the energy to free an atom, which was checked by 24 elements' cohesive energies, without zero-point or spin–orbit terms. In r²SCAN those are a mean of 0.36 eV (6%) off, and the differences between elements 0.51 eV (25%), of which 94% have the right sign. The three thresholds meet the marks that were set beforehand, and those differences miss theirs, of 20%. Neither check has a surface of this sort, so it's unchecked."], "members": [{"member": "1 in the cell, or 0.8 per nm²: HfCl from atom 96, with 7 bonds to Cl, Hf and O", "note": "HfCl₂O leaves. Its own record lists doubts.", "r²SCAN": 18.6}, {"member": "4 in the cell, or 3.1 per nm²: HfCl from atom 98, with 6 bonds to Cl, Hf and O", "note": "HfClO₂ leaves. It probably has to squeeze past another atom.", "r²SCAN": 24.6}]}, {"quantity": "the frozen removal energy, in eV", "methods_and_checks": ["In VASP, on few k-points. The energy to take the kicked atoms far away with every atom frozen, theirs and the slab's, as single points on the r²SCAN structure. The slab and the free atoms are each neutral, and each the lowest that a few starting spins led to. The other methods start from r²SCAN's electronic states, and only rVV10 has long-range dispersion. Nothing relaxes, so it's more than a desorption energy. It can't be measured."], "members": [{"member": "1 in the cell, or 0.8 per nm²: HfCl from atom 96, with 7 bonds to Cl, Hf and O", "note": "Its own record lists doubts.", "r²SCAN": 21.43, "r²SCAN+rVV10": 21.9, "PBEsol": 21.07, "RPBE": 18.68, "HSE06": 21.5}, {"member": "4 in the cell, or 3.1 per nm²: HfCl from atom 98, with 6 bonds to Cl, Hf and O", "r²SCAN": 19.8, "r²SCAN+rVV10": 20.3, "PBEsol": 19.75, "RPBE": 17.18, "HSE06": 19.66}], "agreement": {"margin": 0.1, "all methods": {"on_each_member's_sign": {"agree": 2, "disagree": 0}, "on_each_pair's_order": {"agree": 1, "disagree": 0}}, "r²SCAN+rVV10 against r²SCAN": {"on_each_member's_sign": {"agree": 2, "disagree": 0}, "on_each_pair's_order": {"agree": 1, "disagree": 0}, "mean_difference": 0.485, "mean_absolute_difference_as_percent_of_the_mean_size": 2.4, "mean_absolute_difference_in_changes_between_members_as_percent_of_their_mean_size": 1.8}, "PBEsol against r²SCAN": {"on_each_member's_sign": {"agree": 2, "disagree": 0}, "on_each_pair's_order": {"agree": 1, "disagree": 0}, "mean_difference": -0.205, "mean_absolute_difference_as_percent_of_the_mean_size": 1.0, "mean_absolute_difference_in_changes_between_members_as_percent_of_their_mean_size": 19.0}, "RPBE against r²SCAN": {"on_each_member's_sign": {"agree": 2, "disagree": 0}, "on_each_pair's_order": {"agree": 1, "disagree": 0}, "mean_difference": -2.69, "mean_absolute_difference_as_percent_of_the_mean_size": 13.0, "mean_absolute_difference_in_changes_between_members_as_percent_of_their_mean_size": 8.0}, "HSE06 against r²SCAN": {"on_each_member's_sign": {"agree": 2, "disagree": 0}, "on_each_pair's_order": {"agree": 1, "disagree": 0}, "mean_difference": -0.035, "mean_absolute_difference_as_percent_of_the_mean_size": 0.5, "mean_absolute_difference_in_changes_between_members_as_percent_of_their_mean_size": 12.9}}}]}